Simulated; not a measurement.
{"formula": "Sc3Hf4ZrN8", "space_group": "R-3m", "property": "electric field gradients and quadrupole couplings", "method": {"name": "r²SCAN", "program": "dft", "known_error": "In our tests on 74 crystals, 83 quadrupole couplings of various elements lay typically 10% from the measured ones, and within 25% four times in five, though small ones can be far off."}, "notes": ["The gradients are for atoms at rest. Vzz is the tensor's principal value of largest size. A coupling is the size of eQVzz/h, for the isotope's tabulated quadrupole moment Q (Stone, IAEA, INDC(NDS)-0833, 2021). A site's number counts its element's sites in the structure's order.", "Spin–orbit coupling is left out, which can move the gradients at and beside Hf. In our tests it moved some heavy elements' by next to nothing, and Bi's in Bi₂Se₃ by over half."], "caution": "Some of these results are doubtful; see the notes after them.", "values": {"sites": {"Sc": {"Vzz_1e21_V_per_m2": -0.13, "asymmetry": 0.57, "Vzz_axis": "at 45° to its shortest bond (to N)", "isotope": "45Sc", "quadrupole_coupling_size_MHz": 0.693, "highest_NQR_line_MHz": 0.143}, "Hf1": {"Vzz_1e21_V_per_m2": 0.0}, "Hf2": {"Vzz_1e21_V_per_m2": 1.45, "asymmetry": 0.24, "isotope": "177Hf", "quadrupole_coupling_size_MHz": 118, "highest_NQR_line_MHz": 25.1}, "Zr": {"Vzz_1e21_V_per_m2": 0.04, "asymmetry": 0.0, "isotope": "91Zr", "quadrupole_coupling_size_MHz": 0.183, "highest_NQR_line_MHz": 0.055}, "N1": {"Vzz_1e21_V_per_m2": -0.01}, "N2": {"Vzz_1e21_V_per_m2": -0.22, "asymmetry": 0.04, "isotope": "14N", "quadrupole_coupling_size_MHz": 0.108, "highest_NQR_line_MHz": 0.082}}}, "structure": {"cell": {"a": 6.394, "c": 15.667}, "sites": [["Sc", "9d", 0.5, 0, 0.5], ["Hf", "3a", 0, 0, 0], ["Hf", "9e", 0.5, 0, 0], ["Zr", "3b", 0, 0, 0.5], ["N", "6c", 0, 0, 0.2517], ["N", "18h", 0.1657, 0.8343, 0.0816]], "relaxed_in": "r²SCAN", "starting_structure": "a calculated one from the Alexandria database"}, "ground_state": {"method": "r²SCAN", "program": "dft", "energy_above_hull_meV_per_atom": 10, "magnetic_order": "none"}, "notes_on_the_results": {"notes": ["At Sc, a coarser mesh of k-points changes the gradient by 27%.", "At Hf1, Vzz is under 0.005 in size, and is counted as zero.", "At Hf2, Zr, N1 and N2, a coarser mesh of k-points may change the gradient by up to a quarter, or by 0.04 × 10²¹ V/m² where it is small.", "At N1 the asymmetry comes out as 0.00, and 14N's coupling and highest NQR line as 0.0055 and 0.0041 MHz. Only Vzz is given as a value, and it shows only that the gradient is near zero, since in a metal so small a one may be mostly the k-mesh's noise."]}, "run_times": {"this_property": ["r²SCAN single point with electric field gradients, 2 runs (16 atoms): 9 s (8×8×8 k-mesh) and 12 s (1,024 k-points) on 16 vCPUs (AMD EPYC)."]}}